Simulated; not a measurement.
{"formula": "C10H17Cl4N3V", "space_group": "P-1", "property": "magnetic ground state among collinear orders", "method": {"name": "r²SCAN+rVV10", "program": "dft", "known_error": "On insulators without a U in our tests, it told rightly whether a magnet has a net moment or is an antiferromagnet in 124 of 135, missed measured ordered moments by 0.4 μB on average, and gave an order to 9 of 22 that really have none. Its competing phases and elements may have used any of our builds. Put on one zero, their energies agreed within 0.13 meV per atom in nine of ten, but about one magnetic run in fifty ended in another state."}, "notes": ["The moments are spins alone, and a site's is that within a sphere whose radius is about 0.4 of its atom's shortest bond.", "A label such as N1 counts that element's sites, in the structure's order.", "Without a U, the gap in r²SCAN+rVV10 of a compound with moments on an open d shell can be several times too narrow."], "caution": "Some of these results are doubtful; see the notes after them.", "values": {"magnetic_order": "antiferromagnetic", "kind_of_order_is_decided_in_this_method": true, "net_moment_μB_per_formula_unit": 0.0, "site_moments_μB": {"N1": [0.1, -0.1], "V": [0.79, -0.79]}, "list_of_orders": [{"order": "spins opposed in all of the V–V pairs at 6.42 Å, all at 6.55 Å, all at 7.26 Å and none at 7.45 Å", "energy_meV_per_magnetic_atom": -0.7}, {"order": "the ground state's order (spins opposed in all of the V–V pairs at 6.42 Å, all at 6.55 Å, all at 7.26 Å and all at 7.45 Å)", "energy_meV_per_magnetic_atom": -0.7}, {"order": "spins opposed in all of the V–V pairs at 6.42 Å, all at 6.55 Å, none at 7.26 Å and all at 7.45 Å", "energy_meV_per_magnetic_atom": -0.7}, {"order": "spins opposed in all of the V–V pairs at 6.42 Å, all at 6.55 Å, none at 7.26 Å and none at 7.45 Å", "energy_meV_per_magnetic_atom": -0.7}, {"order": "parallel spins", "energy_meV_per_magnetic_atom": 0}]}, "structure": {"cell": {"a": 9.721, "b": 10.249, "c": 10.122, "alpha": 110.19, "beta": 98.95, "gamma": 118.17}, "sites": [["N", "2i", 0.052, 0.294, 0.2308], ["N", "2i", 0.1131, 0.6113, 0.2598], ["N", "2i", 0.3819, 0.3806, 0.2273], ["H", "2i", 0.0231, 0.3086, 0.6319], ["H", "2i", 0.0374, 0.4854, 0.6243], ["H", "2i", 0.0128, 0.5398, 0.1578], ["H", "2i", 0.1372, 0.1131, 0.6257], ["H", "2i", 0.1522, 0.7193, 0.491], ["H", "2i", 0.1589, 0.8348, 0.2591], ["H", "2i", 0.181, 0.1242, 0.0853], ["H", "2i", 0.2982, 0.2257, -0.0072], ["H", "2i", 0.2694, 0.7567, 0.1748], ["H", "2i", 0.3337, 0.858, 0.3773], ["H", "2i", 0.3866, 0.1677, 0.1105], ["H", "2i", 0.3704, 0.5439, 0.761], ["H", "2i", 0.4014, 0.3696, 0.3238], ["H", "2i", 0.39, 0.3781, 0.6586], ["H", "2i", 0.4231, 0.1677, 0.688], ["H", "2i", 0.4873, 0.0133, 0.8027], ["H", "2i", 0.4653, 0.4767, 0.8617], ["V", "2i", 0.2159, 0.4631, 0.2412], ["C", "2i", 0.0419, 0.9226, 0.6933], ["C", "2i", 0.0465, 0.6352, 0.3811], ["C", "2i", 0.0719, 0.8299, 0.7554], ["C", "2i", 0.1666, 0.0449, 0.6724], ["C", "2i", 0.2393, 0.8735, 0.7991], ["C", "2i", 0.2261, 0.7759, 0.2682], ["C", "2i", 0.307, 0.2135, 0.0958], ["C", "2i", 0.3268, 0.0761, 0.7091], ["C", "2i", 0.3634, 0.9903, 0.7727], ["C", "2i", 0.4501, 0.4966, 0.7628], ["Cl", "2i", 0.1602, 0.1238, 0.3616], ["Cl", "2i", 0.2003, 0.446, 0.0045], ["Cl", "2i", 0.2881, 0.7753, 0.888], ["Cl", "2i", 0.4041, 0.6591, 0.491]], "relaxed_in": "r²SCAN+rVV10", "starting_structure": "a measured one from the Crystallography Open Database"}, "ground_state": {"method": "r²SCAN+rVV10", "program": "dft", "energy_above_hull_meV_per_atom": 219}, "notes_on_the_results": {"notes": ["By their coarse meshes of k-points, the list's energies can be several meV off.", "The lowest orders that were compared lie within 1 meV per magnetic atom of each other, so in this method the crystal would order only below about 10 K, if at all, unless other pairs of spins couple more strongly.", "Spins are opposed in all of the V–V pairs at 6.42 Å and in all at 6.55 Å. The spins form alternating (001) layers, 4.2 to 4.5 Å apart. With its spins parallel, the net moment is 1.00 μB per formula unit, which counts the spin outside the spheres too.", "This is the lowest state found from 17 collinear starts. The list's distances and energies, per V, are from rougher runs with fewer k-points, on the structure relaxed from parallel spins. With the full k-points, and relaxed only where that promised a gain, this state lies 0.7 meV per V below parallel spins. Relaxing this order promised next to no gain, so its structure is the one to which the parallel start relaxed. The list leaves out further states, from −0.4 up."]}}